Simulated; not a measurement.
{"formula": "NiS2", "space_group": "Pa-3", "property": "the elastic constants, and the bulk, shear and Young's moduli", "method": {"name": "small strains, starting from the crystal as relaxed in optB86b-vdW", "program": "VASP 6.6.1", "run_in": "optB86b-vdW", "as_run": ["VASP strained the relaxed crystal, in optB86b-vdW."], "in_general": "The cell is strained slightly along each independent direction, its atoms are relaxed, and the elastic constants are read from the stresses, in the ground state's own method and magnetic order. The moduli are Hill's means for a dense polycrystal at 0 K. They say how a perfect crystal gives at first, and nothing of when it yields or breaks. Our DFT code, VASP or ABINIT gives the forces and stresses, and our own scripts fit the constants to them. Outside our DFT code they also relax the atoms, and they correct VASP's stress for its cutoff.", "caveats": ["The ground state's runs didn't search the filling of the open d or f shell, so a state of lower energy, perhaps with a gap, may have been missed."]}, "notes": ["VASP strained the relaxed crystal, in optB86b-vdW."], "values": {"bulk_modulus_in_GPa": 104, "shear_modulus_in_GPa": 50, "Young's_modulus_in_GPa": 129}, "structure": {"cell": {"a": 5.603}, "sites": [["Ni", "4a", 0, 0, 0], ["S", "8c", 0.3916, 0.3916, 0.3916]], "relaxed_in": "optB86b-vdW", "starting_structure": "a measured one from the Crystallography Open Database"}, "notes_on_the_results": {"notes": ["Elastic constants in GPa (atoms relaxed under strains of about 2%, averaged over magnetic domains): C₁₁ = 158, C₁₂ = 76.2, C₄₄ = 56.7.", "A polycrystal, by Hill's mean: bulk modulus 104 GPa, shear modulus 49.8 GPa, Young's modulus 129 GPa, Poisson's ratio 0.29."]}, "run_times": {"this_calculation": ["The learned potential PET-OMat, finite-difference Hessian to precondition DFT's relaxation, 7 runs (12 atoms): 9 to 13 s each on 4 vCPUs (Intel Xeon), summing to 71 s.", "VASP, optB86b-vdW relaxation in a fixed cell for the elastic constants, 7 runs (12 atoms, 1,210 k-points, spin-polarised): from 47 min to 92 min (both of those: 3 steps) on 16 vCPUs, summing to 9.0 h.", "Together these used 144 vCPU-hours."]}}